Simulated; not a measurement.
{"formula": "RbCo(SO4)2", "space_group": "P-1", "property": "Bader charges", "method": {"name": "r²SCAN+U (U = 2.3 eV on Co), with Bader's analysis of the density", "program": "our DFT code", "known_error": "In our tests on over 100 crystals, our DFT code's and VASP's mean charges of an element differed by 0.01 e in the median, and by about 0.3 e at most, in perchlorates, where our DFT code's match a calculation with all the electrons."}, "notes": ["Sites are numbered by element in the order of the structure's list, and are given only where an element's atoms differ by 0.05 e or more.", "A Bader charge is not an oxidation state: in a salt it's usually smaller, and in an alloy it also counts how the atoms share the space.", "Our own script averages the atoms' charges, and gives any maximum of the density on a bond between two like atoms of a non-metal or metalloid to those atoms.", "The remaining notes are on the crystal's structure and ground state.", "In our tests on oxides, the gap in r²SCAN with a U missed measured ones by 0.5 eV on average, and was about as often too wide as too narrow.", "r²SCAN+U can choose the wrong magnetic order, or give one to a crystal that really has none.", "With a U, an order of the d orbitals can distort a crystal far more than it really does."], "caution": "The crystal's structure or ground state is in some doubt; see the notes after the results.", "values": {"mean_charges_e": {"Rb": 0.92, "Co": 1.9, "S": 4.1, "O": -1.38}, "charges_of_unlike_sites_e": {"O1": -1.37, "O2": -1.34, "O3": -1.41, "O4": -1.38}, "mean_basin_volumes_Å3": {"Rb": 26.3, "Co": 7.5, "S": 3.5, "O": 15.3}}, "structure": {"cell": {"a": 4.791, "b": 4.805, "c": 8.371, "alpha": 89.1, "beta": 89.07, "gamma": 60.75}, "sites": [["Rb", "1a", 0, 0, 0], ["Co", "1b", 0, 0, 0.5], ["S", "2i", 0.3302, 0.3404, 0.2987], ["O", "2i", 0.0587, 0.6466, 0.3542], ["O", "2i", 0.286, 0.07, 0.3622], ["O", "2i", 0.3338, 0.3314, 0.1252], ["O", "2i", 0.3646, 0.6978, 0.6416]], "relaxed_in": "r²SCAN+U (U = 2.3 eV on Co)", "starting_structure": "a calculated one, made by putting other elements into a structure from the Materials Project or the Crystallography Open Database and relaxing it with the learned potential PET-OMat"}, "ground_state": {"method": "r²SCAN+U", "program": "our DFT code", "energy_above_hull_meV_per_atom": 6, "magnetic_order": "antiferromagnetic", "kind_of_order_is_decided_in_this_method": false}, "notes_on_the_results": {"notes": ["The basins leave out 3% of the cell, where the density is under 0.001 electrons per bohr³.", "The remaining notes are on the crystal's structure and ground state.", "The crystal's relaxation began in space group P-3 with 12 atoms in the primitive cell, and didn't keep that symmetry.", "The crystal lies 6 meV per atom above another structure of this formula, one from OQMD in space group C2/m."]}, "run_times": {"this_property": ["Our DFT code, r²SCAN+U single point with Bader charges (24 atoms, 128 k-points, spin-polarised): 81 s on 16 vCPUs (Intel Xeon)."]}}